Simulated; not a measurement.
{"formula": "TiSi2", "space_group": "Fddd", "property": "dilute substitutional solute", "of": {"solute": "Se"}, "method": {"name": "r²SCAN supercell, relaxed in a fixed cell and corrected for its strain", "program": "dft", "known_error": "In pure non-magnetic metals, plain r²SCAN missed 22 measured heats of solution by 0.13 eV on average and up to 0.5, 32 changes of volume by 0.6 Å³ and up to 3.8, with transition metals' the worst, and 18 bindings with a vacancy by 0.07 eV and up to 0.2, and all three heats at saturation were 0.3 to 0.7 eV too high; no compound was checked."}, "notes": ["One atom of Se took the place of one of Si or Ti in a supercell of 48 atoms that repeats every 9.5 Å, and the atoms were relaxed in the fixed cell. Each of two unlike sites was calculated.", "No site between the atoms was calculated. Each relaxation kept its starting symmetry, so a lower form with less would have been missed. Zero-point motion and the entropy of vibrations are left out.", "The remaining notes are on the crystal's structure and ground state.", "A real form can lie above another if it is made at high pressure or temperature. DFT can also misrank two forms, as r²SCAN puts rutile above anatase, and hcp Co above bcc."], "structure": {"origin_choice": 2, "cell": {"a": 4.777, "b": 8.229, "c": 8.523}, "sites": [["Ti", "8a", 0.125, 0.125, 0.125], ["Si", "16f", 0.125, 0.4624, 0.125]], "relaxed_in": "r²SCAN", "starting_structure": "a measured one from the Crystallography Open Database"}, "values": {"replaces": "Si", "heat_of_solution_from_its_element_eV": 0.12, "chemical_potential_of_the_replaced_atom_for_that_heat_from_its_element_eV": 0.0, "heat_of_solution_at_saturation_eV": 1.35, "change_of_volume_Å3_per_solute_atom": 3.2}, "ground_state": {"method": "r²SCAN", "program": "dft", "energy_above_hull_meV_per_atom": 23, "magnetic_order": "none"}, "notes_on_the_results": {"notes": ["Its heat of solution on Si is 0.12 eV, counted from trigonal Se (space group P3_121). That is for the growth of the host that favours the solute most, with a chemical potential, counted from the element at 0 K, of 0.00 eV for Si, in equilibrium with solid TiSi from the Materials Project. It would be 4.31 eV on Ti, in the growth that favours each. At saturation the heat on Si is 1.35 eV, with chemical potentials, counted from the elements at 0 K, of −1.23 eV for Se and 0.00 eV for Si, in equilibrium with solid TiSiSe (structure by analogy). The higher that is, the less dissolves.", "Relaxing moves the nearest atoms: 5 Si by 0.12 Å outwards on average; 5 Ti by 0.03 Å inwards on average. By the cell's stress and the host's bulk modulus, each atom of Se would swell the crystal by 3.2 Å³, or 23% of a mean atom's volume. No moment was put on the solute.", "The remaining notes are on the crystal's structure and ground state.", "The crystal lies 23 meV per atom above another structure of this formula, one from the Materials Project in space group Cmcm."]}, "run_times": {"this_property": ["Choice of a supercell: 3 s on 16 vCPUs (Intel Xeon).", "r²SCAN single point, 3 runs (6 atoms, 12×12×12 k-mesh): 8 to 13 s each on 4 vCPUs, summing to 33 s.", "r²SCAN single point, 4 runs (48 atoms): from 36 s to 2.0 min (both of those: 3×3×3 k-mesh, spin-polarised) on 16 vCPUs, summing to 5.1 min.", "r²SCAN relaxation in a fixed cell, 4 runs (48 atoms, 3×3×3 k-mesh): from 15 s (4 steps) to 29 s (5 steps) on 16 vCPUs (AMD EPYC), summing to 93 s.", "Together these used 1.8 vCPU-hours.", "Its runs, timed or not, include those on the perfect crystal, but not any shared ones behind its elements' energies and its competing phases."]}}